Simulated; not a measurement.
{"conductor": "Rh (fcc)", "boundary": "Σ25 (430)[001] symmetric tilt boundary", "disorientation_deg": 16.3, "series": ["The resistance of grain boundaries in Rh (fcc): symmetric tilt about [001]", "The resistance of the Σ25 (430)[001] symmetric tilt boundary in cubic conductors"], "method": "Landauer transmission at zero bias between two semi-infinite perfect crystals, from plane-wave PAW DFT in our DFT code, in r²SCAN, PBEsol and LAK (the meta-GGA of Lebeda, Aschebrock and Kümmel), all on one structure. The junction's potential comes from a slab of 141 atoms, with about 15 Å or more of each crystal, k-points that span 38 Å or more, a Gaussian smearing of 0.1 eV and no search for lower electronic states. The program then solved that slab again with Fermi–Dirac occupations at 300 K, on k-points that it chose for an error of 1% in the resistance (81 inequivalent ones in r²SCAN, where the table of runs counts the first run's). Each crystal's potential comes from a bulk run of its own. The plane waves fade out smoothly around 450 eV in r²SCAN, 360 eV in PBEsol and 570 eV in LAK. The conductance per area, G, is averaged over the electrons' energies at 300 K, with the atoms at rest, and is summed over 311 inequivalent k-points in r²SCAN, which the program refined. With G₁ and G₂ the perfect crystals' ballistic conductances, the specific resistance is 1/G − (1/G₁ + 1/G₂)/2, a formula that takes the arriving electrons' directions to be randomised. 1 fΩ m² is 10⁻¹⁵ Ω m².", "structure_found_by": "The clean boundary is flat, ordered and at 0 K. 1,665 trials on interatomic potentials, ranked by the learned potential PET-MAD, proposed its forms. r²SCAN relaxed the best in a periodic bicrystal, whose boundaries are about 12 Å apart, and this is the lowest that ended soundly, or the simplest that ties with it. It was then set between two perfect crystals at r²SCAN's lattice, which were held at the offset of that bicrystal's grains, and r²SCAN relaxed the 24 Å between them again, in a slab with about 7 Å or more of each.", "tests": "On 15 ordered grain boundaries in 11 conductors, 25 Å of each crystal in the slab changed the resistance by at most 0.5%. Relaxing a region about 10 Å thicker around each of those boundaries changed its resistance by at most 2%. As a second code, SIESTA with TBtrans repeated 200 of our smaller ordered boundaries in PBEsol, on the same structures and by the same formula. Of those, 95 had a guest, and 183 were drawn at random. It gave no result on 2 more. Our DFT code's whole resistance differed from SIESTA's by a median 1.3%, and by at most 20%.", "lab_check": "This method missed its lab check. As a share of what measured polycrystals show for each boundary crossed, which is itself uncertain by up to twofold, the median resistance of clean coincidence boundaries was about 90% in Al, 20% in Cu and 20% in Ni. Against less certain measurements it was about 50% in Au and 80% in Mo. Aluminium's coherent twin resisted 9 times as much as in its one measurement, in each of two programs. Earlier studies by this method missed too, as real boundaries in bulk metals resisted more than the calculated ones.", "doubts": ["Some of these results are doubtful; see the notes after them."], "results": {"r²SCAN": {"specific_resistance_fOhm_m2": 0.187, "conductance_per_fOhm_m2": 1.626, "perfect_crystal's_ballistic_conductance_per_fOhm_m2": 2.34, "percent_of_channels_reflected": 30.4, "program's_estimate_of_the_k_sum's_error_in_the_conductance_percent": 0.7}, "PBEsol": {"specific_resistance_fOhm_m2": 0.193, "conductance_per_fOhm_m2": 1.604, "perfect_crystal's_ballistic_conductance_per_fOhm_m2": 2.32, "percent_of_channels_reflected": 30.9, "program's_estimate_of_the_k_sum's_error_in_the_conductance_percent": 0.8}, "LAK": {"specific_resistance_fOhm_m2": 0.181, "conductance_per_fOhm_m2": 1.649, "perfect_crystal's_ballistic_conductance_per_fOhm_m2": 2.35, "percent_of_channels_reflected": 29.8, "program's_estimate_of_the_k_sum's_error_in_the_conductance_percent": 0.7}}, "range_across_methods_as_percent_of_their_mean": 6.3, "resistivity_that_one_such_boundary_across_a_line_every_10_nm_would_add_uOhm_cm": {"r²SCAN": 1.87, "PBEsol": 1.93, "LAK": 1.81}, "copper_calculated_likewise": {"boundary": "Σ25 (430)[001] symmetric tilt boundary", "specific_resistance_fOhm_m2": {"r²SCAN": 0.0798, "PBEsol": 0.0795, "LAK": 0.081}, "this_boundary's_over_that": {"r²SCAN": 2.3, "PBEsol": 2.4, "LAK": 2.2}}, "the_boundary": {"about": "In r²SCAN, for the clean boundary in the periodic bicrystal. A bond joins atoms within 3.24 Å. An atom is disturbed if its neighbours lie, as a root mean square, over a tenth of the shortest bond from their places in either grain.", "lattice_constants_A": [3.801, 3.801, 3.801], "energy_J_m2": 1.427, "excess_volume_A3_per_A2": 0.26, "repeat's_area_A2": 36.1, "the_boundary's_plane_is": "a mirror", "disturbed_atoms_per_nm2": 19.4, "net_bonds_missing_per_nm2": 8.3, "shortest_distances_A": {"bicrystal": {"Rh–Rh": 2.39}, "bulk": {"Rh–Rh": 2.69}}}, "its_electrons": {"method": "r²SCAN", "percent_reflected_at_0.15_eV_below_the_Fermi_level_at_it_and_0.15_eV_above": [31, 30, 31], "least_and_most_Bader_charge_e": {"between_the_crystals": {"Rh": [-0.02, 0.01]}, "in_the_lower_crystal": {"Rh": 0.0}}}, "structure": {"repeat_in_the_plane_A": [[3.8006, 0.0, 0.0], [1.9003, 9.5016, 0.0]], "lower_crystal": {"fills_the_heights_below_A": -0.059, "vectors_A": [[-3.8006, 0.0, 0.0], [1.9003, -9.5016, 0.0], [0.0, 2.6604, 0.3801]], "atoms_A": [["Rh", 0.95, 3.421, 5.832]]}, "atoms_between_A": [["Rh", 0.95, 1.52, 0.124], ["Rh", 0.95, 4.183, 0.502], ["Rh", 4.751, 6.84, 0.887], ["Rh", 2.85, -0.01, 1.275], ["Rh", 2.85, 2.656, 1.642], ["Rh", 2.85, 5.319, 2.035], ["Rh", 2.85, 7.972, 2.413], ["Rh", 0.95, 1.133, 2.778], ["Rh", 0.95, 3.803, 3.15], ["Rh", 4.751, 6.456, 3.564], ["Rh", 4.751, 9.106, 3.93], ["Rh", 2.85, 2.276, 4.283], ["Rh", 2.85, 4.941, 4.701], ["Rh", 2.85, 7.588, 5.088], ["Rh", 0.95, 0.744, 5.435], ["Rh", 0.95, 3.426, 5.786], ["Rh", 4.751, 6.077, 6.25], ["Rh", 4.751, 8.71, 6.594], ["Rh", 2.85, 1.898, 6.908], ["Rh", 2.85, 4.579, 7.364], ["Rh", 2.85, 7.201, 7.789], ["Rh", 0.95, 0.345, 8.08], ["Rh", 0.95, 3.074, 8.383], ["Rh", 4.751, 5.701, 8.972], ["Rh", 4.751, 8.3, 9.308], ["Rh", 2.85, 1.513, 9.489], ["Rh", 2.85, 4.218, 10.087], ["Rh", 2.85, 6.768, 10.62], ["Rh", 0.95, -0.023, 10.716], ["Rh", 0.95, 2.656, 10.855], ["Rh", 4.751, 5.247, 12.044], ["Rh", 4.751, 8.058, 12.044], ["Rh", 2.85, 1.254, 12.044], ["Rh", 0.95, 2.656, 13.233], ["Rh", 0.95, -0.023, 13.372], ["Rh", 2.85, 6.768, 13.469], ["Rh", 2.85, 4.218, 14.001], ["Rh", 2.85, 1.513, 14.6], ["Rh", 4.751, 8.3, 14.78], ["Rh", 4.751, 5.701, 15.117], ["Rh", 0.95, 3.074, 15.706], ["Rh", 0.95, 0.345, 16.008], ["Rh", 2.85, 7.201, 16.299], ["Rh", 2.85, 4.579, 16.724], ["Rh", 2.85, 1.898, 17.18], ["Rh", 4.751, 8.71, 17.495], ["Rh", 4.751, 6.077, 17.839], ["Rh", 0.95, 3.426, 18.303], ["Rh", 0.95, 0.744, 18.653], ["Rh", 2.85, 7.588, 19.0], ["Rh", 2.85, 4.941, 19.387], ["Rh", 2.85, 2.276, 19.805], ["Rh", 4.751, 9.106, 20.158], ["Rh", 4.751, 6.456, 20.524], ["Rh", 0.95, 3.803, 20.938], ["Rh", 0.95, 1.133, 21.31], ["Rh", 2.85, 7.972, 21.675], ["Rh", 2.85, 5.319, 22.053], ["Rh", 2.85, 2.656, 22.446], ["Rh", 2.85, -0.01, 22.814], ["Rh", 4.751, 6.84, 23.201], ["Rh", 0.95, 4.183, 23.586], ["Rh", 0.95, 1.52, 23.965]], "upper_crystal": {"fills_the_heights_above_A": 24.147, "vectors_A": [[3.8006, 0.0, 0.0], [-1.9003, 9.5016, 0.0], [0.0, -2.6604, 0.3801]], "atoms_A": [["Rh", 4.751, 6.081, 17.876]]}}, "notes_on_the_results": {"doubts": ["In the transmission's longer slab r²SCAN leaves a force of 0.11 eV/Å on a relaxed atom."]}, "run_times": ["r²SCAN relaxation between two leads, in our DFT code (99 atoms): 11 s on one H200.", "r²SCAN transmission in our DFT code (141 atoms): 287 s on one H200.", "PBEsol transmission in our DFT code (141 atoms): 237 s on one H200.", "LAK transmission in our DFT code (141 atoms): 365 s on one H200."]}